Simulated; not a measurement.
{"fragment": "SiH3CH3", "formula": "SiCH6", "covered_by": "Si*, 14 in the cell, or 13.4 a nm²", "face": "δ-Ni₂Si(100)", "about": "Part of a network of reactions for the thermal atomic layer deposition of Ni2Si on itself. The slab was cut from the crystal at rev-vdW-DF2's lattice (a = 5.016, b = 3.715, c = 7.040 Å), and is 6.9 Å thick, with its lowest 44% of atoms held and Ni outermost. In rev-vdW-DF2 it had the lowest surface energy, by only 1 to 3%, of 57 endings of 9 low-index faces that aren't polar, each in its smallest cell, at chemical potentials midway between those of the film's equilibria with its two neighbouring solids. In rev-vdW-DF2's tests of this slab with Cl, CO and an adatom, a finer k-mesh than the energies' moved an energy of adsorption by up to 0.007 eV (0.5%), a wider cell (where the site was the same) by 0.009 eV (0.7%), and more held layers by 0.07 eV (5.0%), where the percentages are of those energies' mean size. The film is taken to be this form of the crystal, though it may grow in another, or be amorphous.", "method": "Plane-wave PAW DFT in our DFT code. rev-vdW-DF2 made the structures and vibrations, from starts that learned potentials proposed, and r²SCAN+rVV10, optB88-vdW and RPBE are single points on those structures. optB88-vdW is close kin to rev-vdW-DF2, so their agreement shows little. RPBE has no dispersion, so it binds large fragments too weakly, to the slab and to each other. A star marks what is adsorbed. Energies are electronic, with no zero-point energy unless they say so. PET-MAD ran with D3 dispersion. The slab is Ni48Si24, with its lowest 32 atoms held, in a cell of 1.05 nm² by 27.5 Å, with a dipole correction. Its k-mesh is 2×2 shifted for structures and 3×3 for energies, which are extrapolated from a Gaussian smearing of 0.2 eV. Each energy had a search for lower electronic states. rev-vdW-DF2's also tested for a magnet, and the other methods have spin only where it found one. In a bond or a structure the slab's atoms are marked (s) and the layer's (l), and z is from the slab's highest atom under the layer alone. Atoms count as bonded within 1.22 times the sum of their covalent radii plus 0.1 Å, and hollows of different stacking aren't told apart. Wavenumbers are with the slab held still, so by the reduced mass the stretch of a bond to one of its atoms is too low, by up to about half where that atom is much the lighter. The layer is held still too, so the stretch of a heavy atom's bond to one of its light atoms can be several times too low. The layer serves as the surface. Its atoms stay near their places in the lowest arrangement found in which all touch the slab, and none of the slab's moves by over about 1.8 Å. Each energy is taken against that layer alone. Whatever the equation names is added to the whole layer. Whether such a layer would form, or last at a process's temperature, isn't tested here.", "the_layer_alone_in_rev-vdW-DF2": {"copies_by_their_bonds": {"Si to 2 Ni": 4, "Si to 3 Ni and 2 Si": 4, "Si to 2 Ni and 1 Si": 2, "Si to 3 Ni and 1 Si": 2, "Si to 1 Ni": 2}, "contacts_of_bonding_length_between_copies": {"Si–Si": 18}}, "known_errors": ["Against 9 binding energies of H, O and small molecules on Ru, Rh and Ir, derived from measurements, the mean absolute error was 0.33 eV (29% of the mean size) in rev-vdW-DF2, 0.49 (43%) in r²SCAN+rVV10, 0.33 (29%) in optB88-vdW and 0.29 (25%) in RPBE. In rev-vdW-DF2, all of them were too strong. RPBE's error is mostly that of NH₃ and two alkanes, which it binds too weakly or not at all. In rev-vdW-DF2, 7 differences between them of over 0.2 eV (0.61 on average) were 25% off, and 100% had the right sign. So rev-vdW-DF2 missed our pass mark (0.2 eV and 25%, with differences under 50% off and 85% right in sign). Trends between faces are barely tested. No measured case had a halogen, a precursor or a large ligand, or was on Mo or a compound.", "That check is of clean faces. Among spectators only two values were checked, water's binding among O on Ru and CO's barrier to burning among O on Rh (with 0.44 of a layer, against the measured 0.5), and the mean absolute error was 0.18 eV (20% of the mean size) in rev-vdW-DF2, 0.33 (37%) in r²SCAN+rVV10, 0.18 (21%) in optB88-vdW and 0.27 (30%) in RPBE. These are too few for a pass.", "A lower arrangement may exist. A fragment that is no step's reactant has seldom had such a start.", "Of 161 random states and tops on covered faces, a search twice as long from another seed found one lower by over 0.1 eV for 29 (18%), by 1.12 eV at most, and only a higher one for 25. It found one for 1 of the 2 that had none.", "In 14 random cases with no spin in the narrower cells, VASP's r²SCAN+rVV10 gave the saddles' heights over their two ends within 0.008 eV of this program's on average (1.0% of their mean size), and 0.04 eV at worst."], "search": "The learned potential PET-MAD relaxed 40 starts, and then 16 changes to the lowest. The starts brought the free molecule down onto the layer, so a lower form may lie behind a barrier. Another learned potential relaxed the lowest again, with more starts. DFT relaxed 5 of the proposed structures.", "reaction": "SiH3CH3(g) → SiH3CH3*", "its_energy_eV": {"covered": {"rev-vdW-DF2": -0.39, "r²SCAN+rVV10": -0.38, "optB88-vdW": -0.46, "RPBE": 0.19, "range": "0.65 eV, 183% of their mean size (0.08 eV without RPBE)", "signs": "differ, but only by RPBE's"}, "clean": {"rev-vdW-DF2": -1.8, "r²SCAN+rVV10": -2.1, "optB88-vdW": -1.67, "RPBE": -1.05}}, "rise_from_the_clean_face_eV": {"rev-vdW-DF2": 1.41, "r²SCAN+rVV10": 1.71, "optB88-vdW": 1.21, "RPBE": 1.24, "range": "0.50 eV, 36% of their mean size (0.50 eV without RPBE)", "signs": "agree"}, "in_rev-vdW-DF2": {"bonded": "no bond to the slab", "bonded_on_the_clean_face": "Si to 2 Ni; H to 1 Ni (×2)", "bonds_to_the_slab_Å": "none, and the nearest contact is 2.98 Å", "own_bonds_Å": {"C1–H2": 1.1, "C1–H3": 1.1, "C1–H4": 1.1, "C1–Si5": 1.88, "Si5–H6": 1.5, "Si5–H7": 1.49, "Si5–H8": 1.5}, "bader_charge_e": -0.03, "bader_charges_e": {"C1": -0.72, "H2": 0.02, "H3": 0.02, "H4": 0.01, "Si5": 2.65, "H6": -0.66, "H7": -0.66, "H8": -0.68}, "work_function_eV": {"the_layer_alone": 4.92, "with_it": 4.75}, "wavenumbers_cm-1": "32 37 56 63 84 116 209 500 508 683 849 853 894 909 919 1239 1406 1407 2101 2147 2153 2943 3015 3024", "structure_Å": "C1 0.00 0.00 4.72; H2 -0.06 0.20 5.80; H3 -0.69 -0.82 4.48; H4 -0.34 0.90 4.19; Si5 1.76 -0.44 4.23; H6 2.70 0.68 4.53; H7 2.23 -1.68 4.92; H8 1.83 -0.70 2.75"}, "notes": ["SiH3CH3* is bound differently on the clean face (Si to 2 Ni; H to 1 Ni (×2)), so the two faces' values are of unlike states."], "doubts": ["Some of these results are doubtful; see the notes after them."], "notes_on_the_results": {"doubts": ["On PET-MAD 7 of 40 starts of SiH3CH3* on the clean face broke up, so it may split as it lands. Its state is only the lowest that stayed whole."]}, "run_times": ["a search for a fragment's layers with the learned potential PET-MAD (97 atoms): 3,870 s on 16 vCPUs (AMD EPYC).", "anneals by molecular dynamics, and relaxations with a learned potential, and not DFT (86 atoms): 100 s on one shared H100.", "relaxations with a learned potential, and not DFT, 2 runs (86 to 94 atoms): 1 to 11 s each on one shared H100.", "rev-vdW-DF2 relaxation of a slab in our DFT code, 9 runs (86 to 94 atoms): 56 to 600 s each on 16 vCPUs (AMD EPYC, Intel Xeon).", "rev-vdW-DF2 single point on a slab in our DFT code, with a search for lower electronic states, 4 runs (86 to 94 atoms): 29 to 885 s each on 16 vCPUs (AMD EPYC, Intel Xeon).", "a search for a fragment's poses with the learned potential PET-MAD (94 atoms): 288 s on 16 vCPUs (AMD EPYC).", "r²SCAN+rVV10 single point on a slab in our DFT code, with a search for lower electronic states, 2 runs (86 to 94 atoms): 125 to 289 s each on 16 vCPUs (AMD EPYC).", "optB88-vdW single point on a slab in our DFT code, with a search for lower electronic states, 2 runs (86 to 94 atoms): 104 to 109 s each on 16 vCPUs (Intel Xeon).", "RPBE single point on a slab in our DFT code, with a search for lower electronic states, 2 runs (86 to 94 atoms): 45 to 68 s each on 16 vCPUs (AMD EPYC, Intel Xeon).", "rev-vdW-DF2 force constants of an adsorbate by finite differences in our DFT code, 2 runs (94 atoms): 889 to 994 s each on 16 vCPUs (Intel Xeon)."]}